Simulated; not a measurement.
{"formula": "Au7In3", "space_group": "P-3c1", "property": "Mössbauer parameters", "of": {"nucleus": "197Au"}, "method": {"name": "r²SCAN", "program": "dft", "known_error": "Those of linear gold(I) were 11 to 38% too small, and those of square-planar gold(III) up to 1.9 mm/s off, most of all where the measured one is near zero."}, "notes": ["Spin–orbit coupling is left out, which can move the gradients at and beside Au and In. In our tests it moved some heavy elements' by next to nothing, and Bi's in Bi₂Se₃ by over half."], "structure": {"cell": {"a": 12.476, "c": 8.543}, "sites": [["Au", "2b", 0, 0, 0], ["Au", "4d", "1/3", "2/3", 0.1708], ["Au", "12g", 0.0074, 0.2259, 0.0802], ["Au", "12g", 0.1016, 0.4338, 0.6325], ["Au", "12g", 0.1272, 0.4564, 0.2956], ["In", "6f", 0.8204, 0, 0.25], ["In", "12g", 0.1469, 0.4831, 0.9636]], "relaxed_in": "r²SCAN", "starting_structure": "a measured one from the Crystallography Open Database"}, "values": {"sites": {"Au1": {"isomer_shift_mm_per_s": null, "quadrupole_splitting_mm_per_s": 2.47, "Vzz_1e21_V_per_m2": 23.3, "asymmetry": 0, "Vzz_axis": "along c"}, "Au2": {"isomer_shift_mm_per_s": null, "quadrupole_splitting_mm_per_s": 2.48, "Vzz_1e21_V_per_m2": 23.3, "asymmetry": 0, "Vzz_axis": "along c"}, "Au3": {"isomer_shift_mm_per_s": null, "quadrupole_splitting_mm_per_s": 1.5, "Vzz_1e21_V_per_m2": 13.0, "asymmetry": 0.75, "Vzz_axis": "at 71° to its shortest bond (to Au)"}, "Au4": {"isomer_shift_mm_per_s": null, "quadrupole_splitting_mm_per_s": 1.28, "Vzz_1e21_V_per_m2": 12.0, "asymmetry": 0.24, "Vzz_axis": "at 54° to its shortest bond (to In)"}, "Au5": {"isomer_shift_mm_per_s": null, "quadrupole_splitting_mm_per_s": -1.5, "Vzz_1e21_V_per_m2": -12.9, "asymmetry": {"from": 0.77, "to": 0.79}, "Vzz_axis": "towards a neighbouring Au"}}}, "ground_state": {"method": "r²SCAN", "program": "dft", "energy_above_hull_meV_per_atom": 0, "magnetic_order": "none"}, "notes_on_the_results": {"notes": ["The parameters are for atoms at rest. Velocities are for the γ ray of 77.3 keV. The splitting has the sign of eQVzz, for the ground level's tabulated quadrupole moment Q of +547 mb (Stone, IAEA, INDC(NDS)-0833, 2021). A site's number counts its element's sites in the structure's order.", "At Au1 the isomer shift comes out as +0.06 to +0.08 mm/s.", "At Au2 the isomer shift comes out as +0.40 mm/s.", "At Au3 the isomer shift comes out as +0.50 mm/s.", "At Au4 the isomer shift comes out as +0.71 mm/s.", "At Au5 the isomer shift comes out as +1.01 to +1.03 mm/s.", "By Löwdin's projections in the DFT code, Au1's d orbitals hold 9.72 electrons, and dxy + dx²−y² − (dxz + dyz)/2 − dz² is −0.02, with z along the axis of Vzz; Au2's d orbitals hold 9.71 electrons, and dxy + dx²−y² − (dxz + dyz)/2 − dz² is −0.03, with z along the axis of Vzz; Au3's d orbitals hold 9.71 electrons, and dxy + dx²−y² − (dxz + dyz)/2 − dz² is −0.02, with z along the axis of Vzz. These counts move charge from anions to cations, so they compare only between sites with like neighbours, and to about 0.03 electron. A positive imbalance makes Vzz more positive, but uneven p orbitals, which aren't counted, often outweigh it.", "The isomer shift is against a source in Pt, from the density at the nucleus by a straight line that is fitted to the measured shifts of 12 sites. It misses those by nearly a fifth of their range, so the shift isn't given as a value.", "The remaining notes are on the crystal's structure and ground state.", "The crystal's relaxation began in space group P-3 with 60 atoms in the primitive cell, and ended within 0.03 Å of the higher symmetry of space group P-3c1."]}, "run_times": {"this_property": ["r²SCAN single point with electric field gradients (60 atoms, 96 k-points): 2.2 min on 16 vCPUs (Intel Xeon).", "r²SCAN single point with electric field gradients on a coarser k-mesh as a check (60 atoms, 48 k-points): 1.7 min on 16 vCPUs (Intel Xeon).", "r²SCAN single point (60 atoms, 96 k-points): 2.7 min on 16 vCPUs (AMD EPYC).", "Together these used 1.8 vCPU-hours."]}}